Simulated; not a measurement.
{"formula": "MgTiZn6", "space_group": "P4/mmm", "property": "plasma frequency and Fermi velocity", "method": {"name": "r²SCAN", "program": "The DFT code and BoltzTraP2 26.3.1", "known_error": "In our tests on 28 metals, its plasma frequencies missed the measured ones by 13% in the median and were mostly too high, most of all in the magnets Fe and FeSn, at 1.7 and 2.6 times the measured."}, "notes": ["BoltzTraP2 interpolated the bands from 405 irreducible k-points. The sums over the Fermi surface are at 300 K, without spin–orbit coupling. The plasma frequency is Drude's, unscreened. All electrons are taken to have one mean free path λ, which isn't calculated. Correlations that make electrons heavier are left out."], "structure": {"cell": {"a": 4.032, "c": 7.44}, "sites": [["Mg", "1a", 0, 0, 0], ["Ti", "1b", 0, 0, 0.5], ["Zn", "1c", 0.5, 0.5, 0], ["Zn", "1d", 0.5, 0.5, 0.5], ["Zn", "4i", 0, 0.5, 0.2573]], "relaxed_in": "r²SCAN", "starting_structure": "a calculated one from the Alexandria database"}, "values": {"plasma_frequency_eV": 5.5, "rms_fermi_velocity_1e5_m_per_s": 5.9, "resistivity_times_mean_free_path_1e-16_ohm_m2": 10.3, "lowest_plasma_frequency_eV": 5.25, "highest_plasma_frequency_eV": 5.97, "resistivity_times_mean_free_path_along_best_axis_1e-16_ohm_m2": 8.79, "resistivity_times_mean_free_path_along_worst_axis_1e-16_ohm_m2": 11.2}, "ground_state": {"method": "r²SCAN", "program": "dft", "energy_above_hull_meV_per_atom": 71, "magnetic_order": "none"}, "notes_on_the_results": {"notes": ["The plasma frequency is 5.25 eV in the ab plane and 5.97 along c, with a root mean square of 5.50. On their own k-mesh, these sums have 0.50 states per eV and atom at the Fermi level.", "The resistivity times λ is 11.2 × 10⁻¹⁶ Ω m² in the ab plane and 8.79 along c, with a harmonic mean of 10.3."]}, "run_times": {"this_property": ["r²SCAN single point with band energies, 2 runs (8 atoms, 384 k-points): 13 s (bands at 72 k-points) and 16 s (bands at 168 k-points) on 4 vCPUs (AMD EPYC).", "r²SCAN single point with band energies, 3 runs (8 atoms, 384 k-points): from 6 s to 9 s (both of those: bands at 320 k-points) on 16 vCPUs (AMD EPYC), summing to 23 s.", "BoltzTraP2, band interpolation and Boltzmann transport, 3 runs (8 atoms, 5 bands): from 6 s (168 irreducible k-points) to 8 s (405 irreducible k-points) on 4 vCPUs (AMD EPYC), summing to 21 s.", "Together these used 9.5 vCPU-minutes."]}}